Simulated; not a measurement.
{"material": "amorphous ZrSiO₄", "defect": "Y in place of Zr", "method": "These results are calculated by density functional theory, in the hybrid HSE06 unless a key names another functional. The film is modelled by 6 periodic cells, with no surface, which were chosen from 8 for a low energy, a wide gap and few dangling bonds. First the learned potential PET-MAD-S 1.6 quenched them from the melt at about 70 K/ps, with springs to keep hot anions from pairing. r²SCAN then aged each by keeping whichever of over 100 local disturbances lowered it, and r²SCAN+rVV10 relaxed it to zero stress. Plain r²SCAN then relaxed its atoms once more. Each site is a random Zr atom of a cell. The film only relaxes about the defect, and isn't melted or annealed with it, so an impurity that was there during growth may be bonded otherwise. Our plane-wave PAW DFT code relaxed each charge at fixed volume and spin, first in r²SCAN (500 eV) from distorted starts and from the neighbouring charges' structures, and then in HSE06 (450 eV) from the best of those, at Γ. Spin–orbit coupling and zero-point motion are left out. Charged cells have Kumagai and Oba's correction, and vertical levels that of Gake et al., both in our own code, with the film's dielectric constants from perturbation theory in r²SCAN, at Γ in one to three of its cells.", "known_error": "In our tests, mostly on vacancies, H and main-group guests in oxides and nitrides, a site's thermodynamic level in HSE06 moved by 0.05 eV in VASP at the same structures (root mean square), by 0.2 in a cell four times as large, and by 0.2 with 60% more starts, which moved a mean of six sites by 0.1. Most hardly moved, and a few by 1 eV or more. Those starts moved HSE06's vertical levels by 0.4 eV, and formation energies in both HSE06 and r²SCAN by 0.2, apart from two sites in Si₃N₄. Where we compared them, HSE06's gaps of such cells lay from about 1.5 eV under measured ones (SiO₂ and AlN) to about 1 over (Nb₂O₅), so whether a level near an edge is in a real film's gap isn't settled.", "check_against_measurements": "In HSE06, eleven vertical levels in amorphous oxides were 0.9 eV from measured absorption, photoemission and detrapping energies (root mean square), which misses our bar of 0.6, though an absorption also has the attraction that these leave out. The error in a change was 1.2 eV, against 2.1 for predicting none. HSE06's thermodynamic levels in two silicate glasses failed against redox potentials in melts: under 80% of pairs were in order, and changes were worse than predicting none. A melt compensates each charge and these cells don't, and the errors follow the defect's charge, by about 1 eV for each unit.", "definitions": "A level is the Fermi level at which two relaxed charges are equal in energy, whatever barrier lies between them. A vertical level keeps the atoms of its first charge, and has no attraction between electron and hole. Each method's edges are its own highest filled and lowest empty levels of the same cell with nothing added. They can be tail states, and they and the film's own traps can lie on the miscoordinated atoms that a fast quench leaves. U is the level at which a charge gains an electron less that at which it loses one. It is given only at sites where every carrier is on or beside the defect, and the spin on the Y changes in both steps with no bond between anions made or broken, so its mean needn't be the difference of the mean levels. A carrier counts as spread if under about half of it lies in a sphere of 15 atoms' volume. So small a cell can't hold a shallow, hydrogen-like state. A state with no unpaired electron is spin-restricted. Each method has its own state of each charge, which is the lowest that it found, except that one with a spread carrier has to be 0.7 eV lower to count, and one with a carrier trapped elsewhere 0.5 eV. Charges that weren't tried can be lower, as the film itself can trap further carriers. A bond is any contact within 0.45 Å of the covalent radii's sum that no third atom bridges at over 80°. Formation energies have the Fermi level at the method's own valence edge, and exchange atoms with hcp Y and ω-Zr. They leave out what the glass itself gained, where undoing the defect shows a gain. If the Y held all the change, its formal valence would be the charge plus 4. An atom's spin or share is that in its Voronoi cell.", "charges_tried": ["0", "−1"], "site": "3 of 6", "place_angstrom": [9.21, 9.27, 9.5], "bonds_of_the_Zr_that_was_there_in_r2scan": "O at 2.08, O at 2.08, O at 2.12, O at 2.16, O at 2.23, O at 2.34, O at 2.35 Å", "the_host_cells_atoms_by_number_of_bonds_in_r2scan": {"O": {"2": 35, "3": 36, "4": 1}, "Si": {"4": 18}, "Zr": {"5": 2, "6": 12, "7": 4}}, "structure_before_relaxing_made_from_the_r2scan_host": {"lattice_angstrom": [[10.848, -0.002, -0.094], [0.002, 11.508, -0.171], [-0.094, -0.176, 11.243]], "positions_angstrom": {"O1": [0.78, 3.13, 5.16], "O2": [8.02, 4.83, 6.69], "O3": [3.99, 6.51, 6.01], "O4": [7.89, 0.67, 5.81], "O5": [2.69, 11.34, 8.39], "O6": [3.62, 6.67, 0.74], "O7": [9.21, 7.22, 9.17], "O8": [5.0, 9.96, 8.96], "O9": [8.06, 8.43, 2.76], "O10": [6.27, 6.5, 0.48], "O11": [8.39, 2.78, 8.98], "O12": [2.01, 3.77, 9.98], "O13": [9.93, 1.72, 6.6], "O14": [1.41, 6.09, 8.55], "O15": [4.26, 0.64, 5.85], "O16": [6.31, 8.15, 7.55], "O17": [3.59, 4.4, 3.79], "O18": [5.92, 10.49, 6.37], "O19": [2.33, 8.51, 7.72], "O20": [8.98, 3.4, 0.19], "O21": [10.34, 4.21, 2.33], "O22": [10.35, 4.62, 9.74], "O23": [9.97, 0.84, 4.06], "O24": [1.38, 7.99, 1.55], "O25": [10.65, 4.18, 7.25], "O26": [-0.04, 9.41, 8.21], "O27": [10.43, 7.43, 3.07], "O28": [1.72, 0.41, 10.93], "O29": [10.73, 1.99, 9.95], "O30": [5.35, 2.07, 4.16], "O31": [4.7, 7.31, 9.29], "O32": [9.02, 5.8, 1.0], "O33": [6.46, 0.85, 8.43], "O34": [1.26, 10.71, 3.89], "O35": [2.81, 1.86, 3.83], "O36": [6.04, 3.16, 10.44], "O37": [8.55, 5.71, 4.28], "O38": [10.49, 9.04, 5.04], "O39": [7.59, 8.79, 5.36], "O40": [4.85, 2.76, 1.59], "O41": [5.09, 6.25, 2.82], "O42": [9.86, 6.91, 6.44], "O43": [4.05, 2.05, 8.38], "O44": [5.1, 8.67, 1.5], "O45": [7.59, 5.12, 9.41], "O46": [1.25, 6.22, -0.11], "O47": [9.02, -0.09, 9.77], "O48": [3.81, 4.74, 8.21], "O49": [2.45, 8.43, 10.49], "O50": [1.62, 5.68, 3.09], "O51": [8.16, 10.02, 7.68], "O52": [7.44, 3.96, 2.23], "O53": [3.29, 8.52, 3.32], "O54": [0.8, 0.64, 2.0], "O55": [7.84, 10.41, 0.95], "O56": [4.06, 1.56, -0.35], "O57": [8.59, 3.05, 4.76], "O58": [6.32, 4.44, 4.81], "O59": [9.15, 1.08, 1.29], "O60": [1.45, 2.14, 7.64], "O61": [3.57, 10.86, 1.86], "O62": [10.12, 10.1, 2.32], "O63": [6.59, 1.1, 0.5], "O64": [7.26, 12.07, 2.9], "O65": [7.05, 8.5, 10.0], "O66": [6.07, 3.52, 7.81], "O67": [5.33, 10.14, 3.67], "O68": [1.95, 2.95, 1.56], "O69": [1.73, 7.52, 5.07], "O70": [9.23, 8.39, 0.35], "O71": [3.9, 3.2, 6.08], "O72": [0.03, 9.95, 10.64], "Si73": [4.3, 9.6, 2.57], "Si74": [7.0, 9.33, 6.71], "Si75": [9.64, 3.15, 10.04], "Si76": [2.3, 7.48, 0.33], "Si77": [6.91, 3.65, 9.17], "Si78": [5.07, 7.05, 1.38], "Si79": [0.38, 2.84, 6.69], "Si80": [5.72, 8.52, 9.04], "Si81": [8.79, 9.31, 1.65], "Si82": [0.07, 11.42, 3.08], "Si83": [4.45, 3.42, 7.59], "Si84": [8.87, 4.24, 1.58], "Si85": [7.67, 0.48, 1.53], "Si86": [1.13, 5.06, 9.76], "Si87": [9.09, 1.59, 5.17], "Si88": [3.94, 2.0, 4.99], "Si89": [7.89, 4.5, 5.12], "Si90": [5.47, 2.21, 0.18], "Zr91": [10.52, 0.35, 11.28], "Zr92": [8.9, 7.65, 4.44], "Zr93": [1.15, 8.77, 3.56], "Zr94": [3.38, 6.45, 4.18], "Zr95": [7.85, 6.7, 10.78], "Zr96": [2.25, 1.83, 9.44], "Zr97": [0.13, 6.18, 1.83], "Zr98": [3.42, 6.66, 7.9], "Zr99": [1.64, 3.61, 3.38], "Zr100": [9.36, 5.58, 7.84], "Zr101": [8.28, 0.62, 8.04], "Zr102": [1.72, 9.8, 9.26], "Zr103": [4.66, 0.03, 7.9], "Zr104": [5.54, 4.06, 3.07], "Zr105": [2.9, 1.21, 1.49], "Zr106": [0.54, 8.17, 6.65], "Zr107": [6.13, 11.68, 4.51], "Y108": [9.21, 9.27, 9.5]}}, "gap_in_hse06_ev": 5.61, "gap_in_r2scan_ev": 4.39, "levels": [{"charges": "0/−1", "above_valence_edge_in_hse06_ev": 0.64, "below_conduction_edge_in_hse06_ev": 4.97, "above_valence_edge_in_r2scan_ev": -0.08, "notes_on_hse06": ["Here the spin changes on the atoms beside the Y, and hardly on the Y itself."]}], "vertical_levels": [{"from_charge": "0", "to_charge": "−1", "above_valence_edge_in_hse06_ev": 2.22, "below_conduction_edge_in_hse06_ev": 3.39}], "states_in_hse06": [{"charge": "0", "unpaired_electrons": 1, "carriers": "on or beside the defect", "lowest_of_the_charges_tried_at_fermi_levels": "below 0.64 eV", "formation_energy_in_r2scan_ev": 2.16, "bonds_of_the_added_Y": "O at 2.18, O at 2.28, O at 2.28, O at 2.29, O at 2.35, O at 2.36, O at 2.41, O at 3.00 Å", "atoms_with_most_spin": [{"atom": "O72", "spin": 0.8, "from_the_added_atom_angstrom": 2.3, "bonds": "Zr at 2.11, Y at 2.29, Zr at 2.32 Å"}, {"atom": "O47", "spin": 0.16, "from_the_added_atom_angstrom": 2.3, "bonds": "Zr at 2.04, Zr at 2.12, Y at 2.28 Å"}], "other_minima": [{"uncorrected_energy_over_this_in_hse06_ev": -0.06, "unpaired_electrons": 1, "carriers": "some trapped elsewhere in the film"}, {"uncorrected_energy_over_this_in_hse06_ev": 0.11, "unpaired_electrons": 1}], "unpaired_electrons_tried_in_either_method": [1], "starts": {"HSE06": 4, "r²SCAN": 8}, "largest_force_ev_per_angstrom": 0.026, "relaxed_positions_of_atoms_that_moved_over_0.15_angstrom": {"O7": [9.12, 7.1, 9.2], "O28": [1.73, 0.6, 10.99], "O47": [9.25, 0.01, 9.71], "O65": [6.92, 8.4, 10.07], "O72": [0.1, 10.11, 10.6], "Zr91": [10.54, 0.57, 11.3], "Zr102": [1.83, 9.75, 9.09], "Y108": [9.05, 9.25, 9.54]}}, {"charge": "−1", "unpaired_electrons": 0, "lowest_of_the_charges_tried_at_fermi_levels": "above 0.64 eV", "formation_energy_in_r2scan_ev": 2.07, "correction_included_in_hse06_ev": 0.15, "bonds_of_the_added_Y": "O at 2.22, O at 2.23, O at 2.27, O at 2.29, O at 2.31, O at 2.42, O at 2.46 Å", "unpaired_electrons_tried_in_either_method": [0], "starts": {"HSE06": 1, "r²SCAN": 7}, "largest_force_ev_per_angstrom": 0.039, "relaxed_positions_of_atoms_that_moved_over_0.15_angstrom": {"O28": [1.74, 0.56, 10.98], "O47": [9.05, 0.07, 9.73], "O72": [0.13, 10.06, 10.61]}}]}